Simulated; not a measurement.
{"material": "amorphous Hf₇₄La₁₇Si₉ oxynitride with 30% N", "nominal_atomic_percent": {"Hf": 27.77, "La": 6.38, "N": 18.74, "O": 43.74, "Si": 3.38}, "how_its_cells_were_made": "The learned potential PET-MAD-S 1.6 cooled 6 melts of about 100 atoms (starting temperature 4300 to 4500 K) at 95 to 99 K/ps, with its pressure corrected to DFT's, to 45% of their starting temperature, and then to 300 K in a few ps. VASP, in r²SCAN+rVV10 without spin, then relaxed each glass's atoms and volume at 0 K. Springs kept the hot anions from pairing. So fast a quench leaves more disorder than a real glass has, and the composition may really crystallise or unmix.", "cell": "Number 3 of 6. One cell's values scatter about the glass's.", "atoms_in_the_cell": {"Hf": 27, "La": 6, "N": 18, "O": 44, "Si": 4}, "structure": {"method": "A learned potential's quench, last relaxed in r²SCAN+rVV10 by our DFT code.", "cubic_cell_side_angstrom": 10.952, "positions_angstrom": {"Hf": [[1.13, 5.59, 6.82], [0.94, 5.09, 2.85], [9.02, 10.85, 9.26], [3.04, 10.6, 4.45], [1.62, 8.13, 2.62], [5.31, 2.31, 10.32], [3.9, 5.12, 1.23], [2.88, 7.37, 9.04], [3.6, 10.93, 1.06], [4.05, 5.0, 4.58], [8.9, 1.09, 5.98], [2.84, 0.54, 8.26], [1.0, 9.1, 6.49], [8.65, 8.71, 6.79], [5.11, 8.1, 0.92], [5.12, 1.95, 6.49], [7.71, 1.0, 1.04], [5.8, 9.49, 8.99], [4.77, 2.05, 2.94], [4.26, 7.91, 6.2], [9.18, 9.77, 3.87], [7.99, 4.67, 1.33], [9.74, 6.67, 4.28], [6.13, 10.37, 3.96], [6.6, 6.86, 3.36], [7.79, 2.83, 8.6], [9.86, 2.59, 3.0]], "La": [[1.32, 2.3, 0.4], [6.44, 5.96, 9.57], [7.48, 4.33, 5.52], [0.1, 5.63, 10.29], [9.01, 8.25, 0.8], [1.46, 2.39, 5.5]], "N": [[10.51, 6.36, 7.9], [0.22, 5.43, 4.85], [4.59, 4.11, 2.88], [4.85, 7.88, 8.15], [0.02, 6.85, 2.35], [4.45, 10.83, 2.94], [8.03, 4.74, 7.89], [7.57, 1.32, 9.95], [10.33, 0.55, 4.17], [2.35, 7.45, 6.84], [10.38, 1.2, 1.53], [8.44, 6.68, 5.92], [5.73, 1.34, 1.16], [7.92, 10.13, 5.43], [5.26, 6.6, 4.96], [2.0, 10.82, 6.32], [6.07, 6.17, 1.52], [9.57, 1.63, 7.9]], "O": [[6.59, 8.17, 10.48], [7.77, 10.65, 2.71], [4.72, 9.66, 5.35], [1.08, 1.46, 8.96], [3.15, 1.91, 1.69], [3.28, 2.16, 7.29], [2.7, 6.23, 3.01], [0.87, 3.06, 3.28], [4.68, 9.79, 10.65], [10.16, 9.85, 7.42], [7.98, 2.76, 2.16], [8.12, 5.4, 3.39], [1.91, 9.43, 8.7], [5.92, 8.62, 2.73], [1.89, 4.66, 0.94], [1.97, 8.78, 4.48], [10.78, 9.5, 2.35], [6.09, 1.38, 4.51], [5.23, 3.78, 5.73], [4.48, 4.03, 10.7], [7.16, 3.87, 10.59], [7.63, 9.95, 8.19], [0.53, 3.57, 7.35], [3.25, 8.77, 1.62], [1.72, 10.56, 0.15], [4.04, 6.76, 10.72], [8.73, 6.04, 0.05], [7.28, 2.02, 6.68], [1.79, 0.04, 2.85], [10.46, 9.56, 10.07], [1.42, 7.85, 10.57], [10.07, 4.26, 1.76], [5.74, 2.82, 8.38], [2.08, 5.63, 8.82], [8.28, 10.2, 0.11], [10.28, 8.52, 5.2], [3.59, 1.24, 10.13], [10.51, 3.37, 9.81], [2.56, 4.48, 5.72], [4.84, 0.03, 7.92], [3.57, 1.65, 4.74], [9.22, 2.78, 4.98], [8.07, 7.41, 8.36], [8.4, 7.98, 3.15]], "Si": [[10.9, 2.55, 8.46], [8.87, 6.17, 7.55], [1.09, 9.41, 10.17], [0.18, 0.15, 2.64]]}}, "density": {"method": "The volume that VASP's r²SCAN+rVV10 gave after the learned potential's quench.", "known_error": "It was 4% from the measured density (root mean square) in 45 oxide glasses and dense films.", "g_per_cm3": 8.49}, "thermal_conductivity": {"method": "Calculated by the harmonic theory of Allen and Feldman, in r²SCAN+rVV10 without spin, by our plane-wave PAW DFT code. That relaxed the cell's atoms again at its volume, to 0.003 eV/Å, and found its force constants by perturbation theory, at 500 eV and Γ. They were interpolated to 4×4×4 wavevectors, with the long-ranged forces of the Born charges. A mode's diffusivity sums its couplings to the others by the heat flux, and we gave that sum's delta function a Gaussian's standard deviation of 1.1 meV, which is four spacings of the lower half of the modes. The modes have Bose–Einstein statistics, and the structure is frozen at every temperature. Anharmonicity, the long free paths of sound waves, any electrons' heat and a film's interfaces are left out.", "known_error": "It usually reads low, and it failed its check on films. For about 55 bulk oxide glasses at room temperature, it gave a median 0.8 of the measured value, and 0.65 to 1.1 for eight in ten. About a quarter of those were measured as diffusivities, which we multiplied by our own heat capacities. For 19 oxide and nitride films the median was 0.8 too, but that range was 0.5 to 1.6, and it predicted the changes between one laboratory's films no better than assuming none. In–Zn and In–Ga–Zn oxides read 0.45 to 0.75, and no oxide of Hf or Zr could be checked. Other temperatures are nearly unchecked, and the cold values can be much lower still, as Si₃N₄'s was at 100 K.", "at_300_k_w_per_m_k": 0.733, "along_x_y_and_z_at_300_k_w_per_m_k": [0.691, 0.748, 0.761], "by_temperature_w_per_m_k": {"100 K": 0.39, "150 K": 0.519, "200 K": 0.615, "250 K": 0.684, "300 K": 0.733, "400 K": 0.794, "500 K": 0.829, "600 K": 0.849}}, "dielectric_response": {"method": "Perturbation theory in r²SCAN+rVV10 by our DFT code, on a shifted 2×2×2 mesh, with the ions' part from the harmonic modes at Γ. One soft mode can dominate that part in a cell.", "known_error": "These weren't themselves checked against measurements. In 356 oxide cells both constants were a median 2% above those of a method in VASP, whose static constant erred by about 25% against measured oxides. That one was 1.6 to 1.8 times too high for five of nine films with much La or Zr, and only 0.4 to 0.6 of the four highest measured constants, those of Nb₂O₅, SrTa₂O₆, LaLuO₃ and a bismuth borate.", "electronic_dielectric_constant": 4.97, "static_dielectric_constant": 24.8, "mean_born_charges_e": {"Hf": 4.77, "La": 4.37, "N": -3.09, "O": -2.56, "Si": 3.36}}, "run_times": ["r²SCAN+rVV10 relaxation, perturbation theory with a field and Allen–Feldman sums in our DFT code (99 atoms): 887 s on 16 vCPUs (AMD EPYC)."]}